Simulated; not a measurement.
{"formula": "TmIr2", "space_group": "Fd-3m", "property": "relaxed structure and formation energy", "method": {"name": "r²SCAN", "program": "our DFT code", "known_error": "On compounds of trivalent lanthanides with 4f in the core in our tests, it missed measured volumes by 1.5% and five formation enthalpies by 0.1 eV per atom on average. Its competing phases and elements may have used one too. Put on one zero, their energies agreed within 0.13 meV per atom in nine of ten, but about one magnetic run in fifty ended in another state."}, "notes": ["A learned potential took the relaxation's first steps, and DFT finished it. No distortion of lower symmetry was looked for, except any that an order of spins or orbitals brings, so the crystal may be unstable against one.", "The values with spin–orbit coupling rest on a further run, with no atom moved. All the others leave it out. In our tests on six compounds, our DFT code and VASP differed by 0.01 eV per atom on average in the coupling's effect on the formation energy. The coupling's change in the states at the Fermi level is from a coarse mesh of k-points, which in our tests left it up to 0.06 per eV per atom off.", "The hull is built from a list of measured and predicted phases of these elements, in the same method. Most of those were relaxed by a learned potential and then loosely by DFT, which in a few left the potential's cell as it was.", "The states at the Fermi level are averaged over about 0.1 eV.", "The formation energy is relative to hcp Tm (taken without spin, though weak 5d moments would lower it by about 25 meV per atom) and fcc Ir.", "A real form can lie above another if it is made at high pressure or temperature. DFT can also misrank two forms, as r²SCAN puts rutile above anatase, and hcp Co above bcc.", "Tm is calculated as trivalent, with its 4f electrons held in the core, so their moment and levels are left out. Its PAW file is pslibrary's, regenerated with an added f projector that was set by agreement with VASP.", "Holding 4f in the core leaves false steps in formation energy from one lanthanide to the next. The energy above the hull mostly cancels these steps. A frozen 4f shell overstates the lanthanides' contraction. In our r²SCAN tests against measured cells, insulators' volumes were typically 2% too large with Pr or Nd and 1 to 2% too small with Dy to Tm, against 0.5% too large with Y, La or Lu.", "Its values with spin–orbit coupling are our DFT code's without it, plus the changes that VASP finds in r²SCAN, since our DFT code can't add it with our PAW files that hold 4f electrons in the core."], "values": {"formation_energy_eV_per_atom": -0.93, "energy_above_hull_meV_per_atom": 14, "band_gap_eV": 0.0, "states_at_fermi_level_per_eV_per_atom": 0.54, "unenhanced_sommerfeld_coefficient_mJ_per_K2_per_mol_of_atoms": 1.27, "density_g_per_cm3": 17.58, "volume_Å3_per_atom": 17.42, "magnetic_order_without_4f_moments": "none", "formation_energy_with_spin_orbit_eV_per_atom": -0.951, "band_gap_with_spin_orbit_eV": 0.0, "states_at_fermi_level_with_spin_orbit_per_eV_per_atom": 0.65, "dimensions_of_bonding": 3, "is_polar": false, "nearest_neighbours_Å": {"Ir–Ir": 2.64, "Tm–Ir": 3.1}, "neighbours": {"Tm": "12 Ir at 3.10 Å and 4 Tm at 3.24 Å", "Ir": "6 Ir at 2.64 Å and 6 Tm at 3.10 Å [icosahedron]"}, "lowest_mixture_of_other_formulas": [{"formula": "TmIr3", "space_group": "P6_3/mmc", "share_of_atoms": 0.667, "formation_energy_eV_per_atom": -0.68, "structure_is_by_analogy": true}, {"formula": "TmIr", "space_group": "Pm-3m", "share_of_atoms": 0.333, "formation_energy_eV_per_atom": -1.051, "structure_is_from": "the Materials Project"}], "energy_above_that_mixture_meV_per_atom": -126}, "measured": ["Measured at an unlisted temperature: a = 7.478 Å (Transactions of the Metallurgical Society of AIME 236, 1509, 1966; COD 1523513). The relaxed volume is the same.", "Measured: volume 17.42 Å³/atom (diffraction)."], "structure": {"origin_choice": 2, "cell": {"a": 7.478}, "sites": [["Tm", "8a", 0.125, 0.125, 0.125], ["Ir", "16d", 0.5, 0.5, 0.5]], "relaxed_in": "r²SCAN", "before_relaxation": {"source": "a measured one from the Crystallography Open Database", "space_group": "Fd-3m", "origin_choice": 2, "cell": {"a": 7.478}, "sites": [["Tm", "8a", 0.125, 0.125, 0.125], ["Ir", "16d", 0.5, 0.5, 0.5]]}}, "notes_on_the_results": {"notes": ["The crystal lies 14 meV per atom above another structure of this formula, one from OQMD in space group P6_3/mmc. That structure has a formation energy of −0.944 eV per atom and 17.4 Å³ per atom, and is listed with 12 atoms in its primitive cell. On its own mesh of k-points, that structure's gap is zero in r²SCAN.", "The relaxed crystal is itself among the listed phases, one from the Materials Project, and the Materials Project or the COD lists a sample in its space group.", "No lower state came from starting with parallel spins."]}, "run_times": {"relaxation_and_ground_state": ["Our DFT code, r²SCAN single point, 5 runs (6 atoms): from 5 s (5×5×5 k-mesh, spin-polarised) to 9 s (1,024 k-points) on 4 vCPUs (Intel Xeon), summing to 35 s.", "Our DFT code, r²SCAN relaxation (6 atoms, 7×7×7 k-mesh, 5 steps): 9 s on 4 vCPUs (Intel Xeon 6975P-C).", "Our DFT code, r²SCAN single point with band energies (6 atoms, 432 k-points, bands at 83 k-points): 9 s on 4 vCPUs (Intel Xeon 6975P-C)."]}}